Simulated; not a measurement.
{"formula": "CsGe2VBr8", "space_group": "P-3", "property": "magnetic ground state among collinear orders", "method": {"name": "r²SCAN+U+rVV10 (U = 1 eV on V)", "program": "dft", "known_error": "On oxides and halides with a U in our tests, it told rightly whether a magnet has a net moment or is an antiferromagnet in 158 of 184, missed measured ordered moments by 0.3 μB on average, and gave an order to 10 of 11 that really have none. Its competing phases and elements may have used any of our builds. Put on one zero, their energies agreed within 0.13 meV per atom in nine of ten, but about one magnetic run in fifty ended in another state."}, "notes": ["The moments are spins alone, and a site's is that within a sphere whose radius is about 0.4 of its atom's shortest bond.", "In our tests on five chlorides and bromides, the gap in r²SCAN with a U was up to 1.5 eV too narrow.", "The nearest spins form triangles, whose three spins can't all be opposed. So a non-collinear order, which this search leaves out, may be lower."], "caution": "Some of these results are doubtful; see the notes after them.", "values": {"magnetic_order": "antiferromagnetic", "kind_of_order_is_decided_in_this_method": false, "net_moment_μB_per_formula_unit": 0.0, "site_moments_μB": {"V": [1.84, -1.84]}, "list_of_orders": [{"order": "the ground state's order (spins opposed in 2/3 of the V–V pairs at 6.94 Å and all at 8.93 Å)", "energy_meV_per_magnetic_atom": -0.3}, {"order": "spins opposed in 2/3 of the V–V pairs at 6.94 Å and none at 8.93 Å", "energy_meV_per_magnetic_atom": -0.3}, {"order": "spins opposed in none of the V–V pairs at 6.94 Å and all at 8.93 Å", "energy_meV_per_magnetic_atom": -0.1}, {"order": "parallel spins", "energy_meV_per_magnetic_atom": 0}]}, "structure": {"cell": {"a": 6.936, "c": 8.929}, "sites": [["Cs", "1a", 0, 0, 0], ["Ge", "2d", "1/3", "2/3", 0.3377], ["V", "1b", 0, 0, 0.5], ["Br", "2d", "1/3", "2/3", 0.0655], ["Br", "6g", 0.0689, 0.3291, 0.6637]], "relaxed_in": "r²SCAN+U+rVV10 (U = 1 eV on V)", "starting_structure": "a calculated one from the Alexandria database"}, "ground_state": {"method": "r²SCAN+U+rVV10", "program": "dft", "energy_above_hull_meV_per_atom": 54}, "notes_on_the_results": {"notes": ["By their coarse meshes of k-points, the list's energies can be several meV off.", "The lowest orders that were compared lie within 1 meV per magnetic atom of each other, so in this method the crystal would order only below about 10 K, if at all, unless other pairs of spins couple more strongly.", "The magnetic order is undecided, since the lowest states are too close to rank with confidence. One of them has a net moment of 2.0 μB per formula unit, and the values are for another. Spins are opposed in 2/3 of the V–V pairs at 6.94 Å and in all at 8.93 Å. The spins form alternating (011) layers, 5.0 Å apart. With its spins parallel, the net moment is 2.00 μB per formula unit, which counts the spin outside the spheres too.", "This is the lowest state found from five collinear starts. The list's distances and energies, per V, are from rougher runs with fewer k-points, on the structure relaxed from parallel spins. With the full k-points, and relaxed only where that promised a gain, this state lies 0.3 meV per V below parallel spins. Relaxing this order promised next to no gain, so its structure is the one to which the parallel start relaxed. The gap depends on the order: in r²SCAN+U+rVV10 and on the same k-points, another state, with a net moment of 2.0 μB per formula unit, has a gap that is 0.06 eV narrower. The list leaves out the state without moments, which lies at +1875.", "The electrons with a U may settle in several states, and this is the lowest that a search found in this cell. A run that starts from free atoms' orbitals, with high parallel spins, ends instead in a metal. That lies 21 meV per atom above the lowest state that a search of the orbitals finds, with both on a starting guess that a learned potential had relaxed and DFT hadn't."]}}